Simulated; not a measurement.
{"formula": "AgTa2Se2S4", "space_group": "C2/m", "property": "electric field gradients and quadrupole couplings", "method": {"name": "r²SCAN+rVV10", "program": "dft", "known_error": "In our tests on 74 crystals, none a known magnet or with a U, 83 quadrupole couplings lay typically 10% from the measured ones, but small ones can be far off, and in four salts with nearly degenerate d orbitals Fe's Mössbauer splittings were mostly 1.6 to 3 times too large."}, "notes": ["The gradients are for atoms at rest. Vzz is the tensor's principal value of largest size. A coupling is the size of eQVzz/h, for the isotope's tabulated quadrupole moment Q (Stone, IAEA, INDC(NDS)-0833, 2021). A site's number counts its element's sites in the structure's order.", "Spin–orbit coupling is left out, which can move the gradients at and beside Ta. In our tests it moved some heavy elements' by next to nothing, and Bi's in Bi₂Se₃ by over half.", "The gradients are those of the magnetic state, whose order, uneven filling of the orbitals or slight distortion can give a site a gradient or an asymmetry that the structure's symmetry forbids. Where it makes a site's atoms differ, the largest is given. An NQR line leaves out the hyperfine field of that order, which would split it."], "caution": "Some of these results are doubtful; see the notes after them.", "structure": {"cell": {"a": 12.252, "b": 3.295, "c": 10.155, "beta": 112.91}, "sites": [["Ag", "2a", 0, 0, 0], ["Ta", "4i", 0.3117, 0, 0.6999], ["Se", "4i", 0.0116, 0, 0.2606], ["S", "4i", 0.2183, 0, 0.1352], ["S", "4i", 0.334, 0, 0.4543]], "relaxed_in": "r²SCAN+rVV10", "starting_structure": "a calculated one from the Open Quantum Materials Database"}, "values": {"sites": {"Ag": {"Vzz_1e21_V_per_m2": 12.4, "asymmetry": 0.03}, "Ta": {"Vzz_1e21_V_per_m2": 15.4, "asymmetry": 0.98, "isotope": "181Ta", "quadrupole_coupling_size_MHz": 1180, "highest_NQR_line_MHz": 227}, "Se": {"Vzz_1e21_V_per_m2": -9.49, "asymmetry": 0.85}, "S1": {"Vzz_1e21_V_per_m2": 5.06, "asymmetry": 0.3, "Vzz_axis": "towards a neighbouring Ag", "isotope": "33S", "quadrupole_coupling_size_MHz": 8.48, "highest_NQR_line_MHz": 4.31}, "S2": {"Vzz_1e21_V_per_m2": -2.44, "asymmetry": 0.46, "Vzz_axis": "at 72° to its shortest bond (to Ta)", "isotope": "33S", "quadrupole_coupling_size_MHz": 4.1, "highest_NQR_line_MHz": 2.12}}}, "ground_state": {"method": "r²SCAN+rVV10", "program": "dft", "energy_above_hull_meV_per_atom": 68, "magnetic_order": "antiferromagnetic"}, "notes_on_the_results": {"notes": ["By Löwdin's projections, S1's p orbital along the axis of Vzz holds 1.48 electrons, and the two across it 1.52 each on average; S2's p orbital along the axis of Vzz holds 1.55 electrons, and the two across it 1.46 each on average. These counts move charge from anions to cations, so they compare only between sites with like neighbours, and to about 0.03 electron. In our tests an imbalance of under 0.2 electron followed the gradient poorly.", "At Ag, Ta and Se, a coarser mesh of k-points may change the gradient by up to a quarter, or by 0.04 × 10²¹ V/m² where it is small.", "Where the asymmetry is near 1, Vzz's sign and axis say little.", "The remaining notes are on the crystal's structure and ground state.", "Each spin is spread over several atoms or lies between them. The spin density's absolute value adds up to 0.72 μB per formula unit, and the moments within atomic spheres, without their signs, to 0.47. The state that counts as parallel spins has a net moment of 0.46 μB per formula unit. DFT often gives a metal weak moments that the real one lacks, so this one's may not be real."]}, "run_times": {"this_property": ["r²SCAN+rVV10 single point with electric field gradients, 2 runs (18 atoms, spin-polarised): 3.6 min (280 k-points) and 16 min (540 k-points) on 16 vCPUs (Intel Xeon).", "r²SCAN+rVV10 single point (18 atoms, 240 k-points, spin-polarised): 1.8 min on 16 vCPUs (Intel Xeon).", "Together these used 5.7 vCPU-hours."]}}